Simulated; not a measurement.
{"formula": "NbSe2S", "space_group": "P2_1/m", "property": "orbital make-up of the electronic states", "method": {"name": "r²SCAN+rVV10, with Löwdin's projections of the states", "program": "our DFT code", "known_error": "In our tests on 61 crystals, our DFT code and VASP agreed within 0.05 eV on a centre and 1 point on a share nine times in ten, but another choice of orbitals often changes a share by 10 to 60% of itself, and typically moves a centre by 0.1 eV, or by 0.3 for an early metal's d and 0.7 for a metal's p."}, "notes": ["Our DFT code projects the states on free atoms' orbitals, made orthogonal by Löwdin's method, and our own script averages over energy, so counts and shares are approximate.", "A shell's centre is the mean energy of the middle 80% of its filled states, over all its element's atoms, and its marks are the means around their 10% and 90% points. Its count includes its share of the bonds, so a formally empty shell has one too.", "Energies are from the Fermi level, and states are counted down to −17 eV. A shell may have gaps between its marks, so its centre is a mean and needn't be a level. Weight in a distant band can pull a mark far out, and the centre too.", "Densities of states are of both spins, and are converged to about 5%, except beside narrow peaks and in dips. Those at the Fermi level are averaged over about 0.1 eV, so beside a steep edge they take in its tail.", "The rest of the states lies in shells that aren't named, such as most elements' outer s, or in no orbital, as between the atoms. Most metals' empty p shells aren't projected on, so their neighbours' counts and shares take in part of that weight.", "These states are calculated without spin–orbit coupling, which would split Se 4p."], "structure": {"cell": {"a": 5.168, "b": 3.43, "c": 9.28, "beta": 98.08}, "sites": [["Nb", "2e", 0.2116, 0.25, 0.3468], ["Se", "2e", 0.0735, 0.25, 0.8259], ["Se", "2e", 0.5913, 0.25, 0.8269], ["S", "2e", 0.7379, 0.25, 0.4521]], "relaxed_in": "r²SCAN+rVV10", "starting_structure": "a calculated one from the Open Quantum Materials Database"}, "values": {"filled_shells": {"Nb 4d": {"electrons_per_atom": 4.0, "centre_eV": null, "lower_mark_eV": null, "upper_mark_eV": -1.2}, "Se 4p": {"electrons_per_atom": 4.1, "centre_eV": -3.94, "lower_mark_eV": -7.3, "upper_mark_eV": -1.7}, "S 3p": {"electrons_per_atom": 4.5, "centre_eV": -4.32, "lower_mark_eV": -6.4, "upper_mark_eV": -2.2}}, "states_at_the_fermi_level_per_eV_per_atom": 0.29, "mean_states_per_eV_per_atom_in_ranges_from_the_fermi_level": {"−1.5 to 0 eV": 0.2, "−0.3 to 0 eV": 0.27, "0 to 0.3 eV": 0.31, "0 to 1.5 eV": 0.61}, "shares_at_the_fermi_level_percent": {"Nb 4d": 49, "Se 4p": 38, "S 3p": 8, "the rest": 6}, "states_at_the_fermi_level_per_eV_per_atom_of_its_element": {"Nb 4d": 0.57, "Se 4p": 0.22, "S 3p": 0.088}}, "ground_state": {"method": "r²SCAN+rVV10", "program": "our DFT code", "energy_above_hull_meV_per_atom": 21, "magnetic_order": "none"}, "notes_on_the_results": {"notes": ["Part of Nb 4d lies far down, among the s bands, which pull its lower mark down to −10.0 eV, and can pull its centre too, which comes out at −3.94 eV, so neither is given as a value.", "Within 1.5 eV of the Fermi level the density of states, per eV and atom and averaged over about 0.1 eV, is highest (0.87) at +1.00 eV. Within 1.5 eV of the Fermi level it is lowest (0.072) at −1.15 eV."]}, "run_times": {"this_property": ["Our DFT code, r²SCAN+rVV10 single point with density of states (8 atoms, 280 k-points, 1,729-point k-mesh for the density of states): 27 s on 16 vCPUs (AMD EPYC)."]}}